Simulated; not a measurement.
{"formula": "Sr2P4O12·6H2O", "space_group": "P-1", "property": "relaxed structure and formation energy", "method": {"name": "r²SCAN", "program": "dft", "known_error": "On oxides and halides in our tests, it missed measured formation enthalpies by 0.07 eV per atom and volumes by 1% on average. Its competing phases and elements may have used any of our builds. Put on one zero, their energies agreed within 0.13 meV per atom in nine of ten, but about one magnetic run in fifty ended in another state."}, "notes": ["The hull is built from a list of measured and predicted phases of these elements, in the same method. Most of those were relaxed by a learned potential and then loosely by DFT, which in a few left the potential's cell as it was.", "The formation energy leaves out zero-point energy, which matters with so much hydrogen.", "A label such as H1 counts that element's sites, in the structure's order.", "The relaxed crystal is itself among the listed phases, one from the Materials Project.", "The gap in r²SCAN is typically 20 to 30% too narrow, by our tests."], "structure": {"cell": {"a": 6.617, "b": 7.335, "c": 8.576, "alpha": 102.08, "beta": 109.91, "gamma": 95.35}, "sites": [["Sr", "2i", 0.096, 0.254, 0.1912], ["H", "2i", 0.2306, 0.5108, 0.7407], ["H", "2i", 0.2517, 0.4665, 0.9129], ["H", "2i", 0.2823, 0.1442, 0.8972], ["H", "2i", 0.341, 0.3264, 0.5717], ["H", "2i", 0.3433, 0.5317, 0.5556], ["H", "2i", 0.4772, 0.2959, 0.0415], ["P", "2i", 0.2593, 0.8035, 0.2609], ["P", "2i", 0.3434, 0.9076, 0.6263], ["O", "2i", 0.1393, 0.8973, 0.1275], ["O", "2i", 0.1949, 0.9171, 0.7228], ["O", "2i", 0.2016, 0.8872, 0.4274], ["O", "2i", 0.2442, 0.4127, 0.5332], ["O", "2i", 0.2356, 0.595, 0.2239], ["O", "2i", 0.2425, 0.5714, 0.8575], ["O", "2i", 0.3177, 0.2592, 0.9896], ["O", "2i", 0.4813, 0.1192, 0.6756], ["O", "2i", 0.4946, 0.7677, 0.6385]], "relaxed_in": "r²SCAN", "before_relaxation": {"source": "a calculated one from the Materials Project", "space_group": "P-1", "cell": {"a": 6.736, "b": 7.378, "c": 8.673, "alpha": 102.03, "beta": 110, "gamma": 95.93}, "sites": [["Sr", "2i", 0.1014, 0.2513, 0.1911], ["H", "2i", 0.2221, 0.5236, 0.7557], ["H", "2i", 0.2507, 0.4865, 0.9325], ["H", "2i", 0.274, 0.1423, 0.8905], ["H", "2i", 0.3162, 0.3223, 0.5806], ["H", "2i", 0.3329, 0.5317, 0.5628], ["H", "2i", 0.4752, 0.2886, 0.0363], ["P", "2i", 0.2618, 0.8013, 0.2614], ["P", "2i", 0.3427, 0.9054, 0.6276], ["O", "2i", 0.1419, 0.8948, 0.1292], ["O", "2i", 0.1919, 0.9179, 0.7203], ["O", "2i", 0.2052, 0.883, 0.4277], ["O", "2i", 0.2297, 0.4118, 0.536], ["O", "2i", 0.2374, 0.5917, 0.2235], ["O", "2i", 0.2393, 0.588, 0.8729], ["O", "2i", 0.3157, 0.2554, 0.9876], ["O", "2i", 0.48, 0.1194, 0.6753], ["O", "2i", 0.4902, 0.7646, 0.644]]}}, "values": {"formation_energy_eV_per_atom": -1.892, "energy_above_hull_meV_per_atom": 25, "cohesive_energy_eV_per_atom": 4.57, "band_gap_eV": 6.18, "gap_is_direct": false, "least_direct_gap_eV": 6.25, "density_g_per_cm3": 2.64, "volume_Å3_per_atom": 10.46, "magnetic_order": "none", "dimensions_of_bonding": 3, "is_polar": false, "nearest_neighbours_Å": {"H–O": 0.97, "P–O": 1.48, "Sr–O": 2.51}, "neighbours": {"Sr": "8 O at 2.51 to 2.70 Å", "H1, H2, H3, H5 and H6": "1 O at 0.98 Å, facing 1 O at 1.78 to 1.88 Å (O–H···O 165 to 176°)", "H4": "1 O at 0.97 Å, facing 1 O at 2.06 Å (O–H···O 165°)", "P1 and P2": "4 O at 1.48 to 1.62 Å", "O1": "1 P at 1.49 Å and 2 Sr at 2.58 and 2.62 Å", "O2, O5 and O9": "1 P at 1.48 to 1.49 Å and 1 Sr at 2.51 to 2.64 Å", "O3 and O8": "2 P at 1.61 to 1.62 Å (129 to 132° apart)", "O4, O6 and O7": "2 H at 0.97 to 0.98 Å (104 to 108° apart) and 1 Sr at 2.62 to 2.70 Å"}, "lowest_mixture_of_other_formulas": [{"formula": "Sr(H2PO4)2", "space_group": "Pccn", "share_of_atoms": 0.833, "formation_energy_eV_per_atom": -2.086, "structure_is_by_analogy": true}, {"formula": "H2O", "space_group": "Cmc2_1", "share_of_atoms": 0.167, "formation_energy_eV_per_atom": -1.045, "structure_is_from": "the Materials Project"}], "energy_above_that_mixture_meV_per_atom": 21}, "measured": ["Measured on Sr(H2PO4)2(H2O) (phase not stated): formation enthalpy -819.4 kcal/mol (298 K).", "Measured: volume 10.60 Å³/atom (diffraction)."], "notes_on_the_results": {"notes": ["DFT reaches this structure both by itself and after a learned potential has taken the relaxation's first steps. No distortion of lower symmetry was looked for, except any that an order of spins or orbitals brings, so the crystal may be unstable against one.", "Through its 8 O, Sr shares an edge with 1 Sr, and corners with 5 P. Through its 4 O, P1 shares corners with 3 Sr and 2 P (P–O–P 129 to 132°). Through its 4 O, P2 shares corners with 2 Sr and 2 P (P–O–P 129 to 132°).", "The formation energy is relative to fcc Sr (ferromagnetic in r²SCAN, unlike the real metal; the moments lower that metal by about 8 meV per Sr atom), H₂ molecules, black P (measured enthalpies usually start from red P or else from white P, which lies higher) and O₂ molecules.", "The crystal lies 25 meV per atom above another structure of this formula, one built by analogy with a form of CaH₆P₂O₉, in space group P-1 too but with its atoms arranged differently. That structure has a formation energy of −1.917 eV per atom and 11.2 Å³ per atom, and is listed with 36 atoms in its primitive cell. On its own mesh of k-points, that structure's gap is 6.1 eV in r²SCAN.", "No moments survive from a start with parallel spins.", "The band gap is indirect, from the zone-boundary point k = (0.5, −0.5, 0) to Γ. The least direct gap lies at Γ. Here k is in the reciprocal axes of the conventional cell."]}, "run_times": {"relaxation_and_ground_state": ["The learned potential PET-MAD, first guess at the structure, which DFT may not use (36 atoms): 23 s on 4 vCPUs (AMD EPYC).", "r²SCAN single point, 3 runs (36 atoms): from 12 s (36 k-points, spin-polarised) to 22 s (112 k-points) on 16 vCPUs (AMD EPYC), summing to 46 s.", "r²SCAN relaxation, 2 runs (36 atoms, 9 steps): 13 s (18 k-points) and 23 s (36 k-points) on 16 vCPUs (AMD EPYC).", "r²SCAN single point with band energies, 3 runs (36 atoms, 36 k-points): from 9 s (bands at 15 k-points) to 18 s (bands at 105 k-points) on 16 vCPUs (AMD EPYC), summing to 41 s.", "Together these used 34 vCPU-minutes."]}}